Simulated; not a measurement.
{"formula": "YRu2Ge2", "space_group": "I4/mmm", "property": "optical response and colour of a metal", "method": {"name": "r²SCAN", "program": "dft", "known_error": "In our tests on 21 metals, its reflectance near 633 nm missed the measured one by 4 percentage points in the median, but by 19 to 28 in copper, TiN and AuAl₂, and in an earlier test by 38 in VN."}, "notes": ["The spectrum is that of independent particles, without local fields or spin–orbit coupling. The free electrons' damping isn't calculated, but taken as 0.1 eV. The transitions between bands are smeared by 0.1 eV, and their lifetimes, which would smooth peaks and dips, are left out.", "A reflectance is a flat surface's at normal incidence, and the colour is that of its mirror reflection in daylight. They and ε are means over polarisations. The film is free-standing and has that mean ε, and the sunlight is AM1.5G. The sphere is far smaller than the wavelength, and a value for a range is a mean over photon energy.", "The lowest plasmon is taken as the first energy at which ε₁ rises through zero with an ε₂ under 2, or under 5 if that zero is sharp. The strongest peak of energy loss can lie far higher. Over 8 eV ε₁ often grazes zero, so the plasmon can be many eV wide, and another zero could have counted. Its energy hasn't been tested against measurement."], "values": {"unscreened_plasma_energy_of_free_electrons_eV": 4.32, "least_unscreened_plasma_energy_over_polarisations_eV": 3.77, "polarisation_of_plasmon_and_onset": "along c", "lowest_plasmon_eV": 17.81, "interband_onset_eV": null, "reflectance_percent": {"450 nm": 41, "550 nm": 44, "633 nm": 47, "650 nm": 47}, "permittivity_at_633_nm": {"ε1": 5.1, "ε2": 16}, "interband_ε2": {"0.5 eV": 29, "0.75 eV": 34, "1 eV": 18, "1.25 eV": 13, "1.5 eV": 10, "2 eV": 16, "3 eV": 9.2, "5 eV": 8.2}, "colour_CIELAB": {"L*": 72, "a*": 1, "b*": 4, "C*": 4}, "sunlight_absorbed_by_an_opaque_piece_percent": 50, "daylight_through_a_10_nm_film_percent": 30, "width_of_hyperbolic_range_eV": 0.0, "absorption_of_a_small_sphere_in_water_um2_per_um3": {"400 to 700 nm": 17, "700 to 1350 nm": 8.2}, "mean_interband_ε2_from_800_to_2500_nm": 21}, "structure": {"cell": {"a": 4.244, "c": 9.794}, "sites": [["Y", "2a", 0, 0, 0], ["Ru", "4d", 0, 0.5, 0.25], ["Ge", "4e", 0, 0, 0.3688]], "relaxed_in": "r²SCAN", "starting_structure": "a measured one from the Crystallography Open Database"}, "ground_state": {"method": "r²SCAN", "program": "dft", "energy_above_hull_meV_per_atom": 0, "magnetic_order": "none"}, "notes_on_the_results": {"notes": ["The free electrons' plasma energy is 4.32 eV (3.8 across c and 5.2 along c). The plasmon is given for light polarised along c, where the crystal conducts best. That polarisation's ε₁ first rises through zero at 2.14 eV, but with an ε₂ of 7.9 that is too damped to count as a plasmon. The lowest zero that is sharp, or has little loss, is the plasmon at 17.81 eV.", "Up to 8 eV, the mean ε₂ of the transitions between bands has local peaks of 40 at 0.6 eV, 16 at 2.0 eV, 12 at 4.3 eV and 9.8 at 7.2 eV. For light polarised along c, the ε₂ of the transitions between bands is already over 1 at 0.3 eV, the lowest energy that is looked at, so no onset is given. A clear window, in which it stays under 1 just above the plasmon, is looked for only where the plasmon lies under 5 eV.", "At 633 nm, by axis, ε is 8.2 + 20i across c and −1.1 + 9.5i along c. Depending on the polarisation, it reflects 49% across c and 44% along c, a contrast of 5 points.", "The absorption of a small sphere of it in water has no strong, clear peak between 0.5 and 5 eV, but rises to 48 μm² per μm³ by 5 eV. The sphere's plasmon needs ε₁ near −3.5 and a small ε₂.", "From 1.25 eV to 2.14 eV, ε₁ is negative for one polarisation and positive for another, and that is the widest of several such stretches. But to count as hyperbolic it has to be larger in size than ε₂ in both, and no such range is 0.05 eV wide. Within that stretch it comes nearest at 1.45 eV, where ε is 6.6 + 11i across c and −6.2 + 10i along c."]}, "run_times": {"this_property": ["r²SCAN single point with independent-particle optics (5 atoms, 800 k-points, 42 empty bands): 6.5 min on 4 vCPUs (AMD EPYC)."]}}